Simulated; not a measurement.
{"formula": "HoCrO4", "space_group": "I4_1/a", "property": "band gap and magnetic moments under pressure", "method": {"name": "r²SCAN+U (U = 1 eV on Cr), from cells of slightly less and more volume with the shape and atoms relaxed, at 0 K", "program": "our DFT code", "known_error": "In our tests of r²SCAN on nine mostly stiff crystals without moments, the gap's dE/d ln V was on average 1.0 eV from the measured one and its dE/dP 7 meV per GPa, though a soft crystal's error per GPa can be many times that, and those tests say nothing of a magnet's slopes; none of those tests used our PAW files with 4f in the core."}, "notes": ["With 4f held in the core, the band edges are those of the other electrons, and the real crystal may have a 4f level between them.", "The remaining notes are on the crystal's structure and ground state.", "A real form can lie above another if it is made at high pressure or temperature. DFT can also misrank two forms, as r²SCAN puts rutile above anatase, and hcp Co above bcc.", "Ho is calculated as trivalent, with its 4f electrons held in the core, so their moment and levels are left out. Its PAW file is pslibrary's, regenerated with an added f projector that was set by agreement with VASP.", "r²SCAN+U can choose the wrong magnetic order, or give one to a crystal that really has none."], "caution": "Some of these results are doubtful; see the notes after them.", "structure": {"origin_choice": 2, "cell": {"a": 4.979, "c": 11.162}, "sites": [["Ho", "4a", 0, 0.25, 0.125], ["Cr", "4b", 0, 0.25, 0.625], ["O", "16f", 0.1444, -0.0079, 0.7028]], "relaxed_in": "r²SCAN+U (U = 1 eV on Cr)", "starting_structure": "a measured one from the Crystallography Open Database"}, "values": {"gap_slope_with_pressure_meV_per_GPa": -2.4, "gap_slope_with_log_volume_eV": 0.39, "least_direct_gap_slope_with_log_volume_eV": 0.29, "log_moment_slope_with_log_volume": 0.32, "hydrostatic_bulk_modulus_GPa": 164}, "ground_state": {"method": "r²SCAN+U", "program": "our DFT code", "energy_above_hull_meV_per_atom": 10, "band_gap_eV": 0.5, "magnetic_order_without_4f_moments": "antiferromagnetic", "kind_of_order_is_decided_in_this_method": false}, "notes_on_the_results": {"notes": ["With 2% less and more volume (steps of 0.02 in ln V), and the shape and atoms relaxed, in the same magnetic order, the pressure changes by +3.43 and −3.11 GPa, which is a bulk modulus of 164 GPa. Each 1% of volume changes a by 0.28% and c by 0.45%.", "The r²SCAN+U gap changes by −8 meV when squeezed and by +8 meV when stretched, so dE/d ln V is 0.39 eV and dE/dP is −2.4 meV per GPa.", "The least direct gap changes by −7 meV when squeezed and by +5 meV when stretched, so its dE/d ln V is 0.29 eV and its dE/dP is −1.8 meV per GPa.", "The integral of the spin density's size, which is 0.21 μB per atom, changes by −0.65% when squeezed and by +0.63% when stretched, so d ln m/d ln V is 0.32.", "A slope of under 1 eV in the volume is within the method's error, so even its sign is unsure.", "The remaining notes are on the crystal's structure and ground state.", "The crystal lies 10 meV per atom above another structure of this formula, a measured one (COD 1008139) in space group I4_1/amd.", "The magnetic order is undecided, since the lowest states are too close to rank with confidence.", "The gap depends on the order: in r²SCAN+U and on the same k-points, another state, with a net moment of 1.0 μB per formula unit, has a gap that is 0.29 eV narrower.", "In our tests on oxides of tetravalent or pentavalent Cr, so narrow a gap in r²SCAN with a U was typically a quarter of HSE06's. So it may be several times too narrow, though the only one that we could set against measurement was too wide."]}, "run_times": {"this_property": ["Our DFT code, r²SCAN+U relaxation in a fixed cell, 5 runs (12 atoms, 288 k-points, spin-polarised): from 16 s (1 step) to 25 s (3 steps) on 16 vCPUs (AMD EPYC), summing to 1.8 min.", "Our DFT code, r²SCAN+U single point with band energies, 3 runs (12 atoms, 288 k-points, bands at 25 k-points, spin-polarised): 11 to 12 s each on 16 vCPUs (AMD EPYC), summing to 35 s.", "Together these used 37 vCPU-minutes."]}}